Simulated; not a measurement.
{"formula": "Cr2N", "space_group": "P-31m", "property": "vacancy", "of": {"defect": "Cr vacancy", "charge": 0}, "method": {"name": "r²SCAN supercell, relaxed in a fixed cell", "program": "dft", "known_error": "In 25 pure metals the vacancy's energy was 0.3 eV from the measured one on average and up to 1.1 eV off; no alloy or metallic compound was checked, and of magnetic compounds only two oxides, whose O vacancies were 0.3 and 0.9 eV too high."}, "notes": ["It is in an antiferromagnetic supercell of 72 atoms that repeats every 9.7 Å.", "The remaining notes are on the crystal's structure and ground state.", "A real form can lie above another if it is made at high pressure or temperature. DFT can also misrank two forms, as r²SCAN puts rutile above anatase, and hcp Co above bcc.", "r²SCAN can give a metal moments that are too large, or that the real one lacks, and can choose the wrong order.", "r²SCAN puts the magnetic metals Cr, Fe and Co too low in energy beside many of their compounds, so this crystal's energy above the hull may be too high."], "caution": "Some of these results are doubtful; see the notes after them.", "values": {"formation_energy_with_its_atom_put_in_its_element_eV": 1.07, "the_same_with_no_atom_moved_eV": 1.26, "element_as": "antiferromagnetic bcc Cr (space group Im-3m)", "change_of_net_moment_muB": 3.1}, "structure": {"cell": {"a": 4.852, "c": 4.534}, "sites": [["Cr", "6k", 0.3353, 0, 0.2454], ["N", "1a", 0, 0, 0], ["N", "2d", "1/3", "2/3", 0.5]], "relaxed_in": "r²SCAN", "starting_structure": "a measured one from the Crystallography Open Database"}, "ground_state": {"method": "r²SCAN", "program": "dft", "energy_above_hull_meV_per_atom": 138, "magnetic_order": "antiferromagnetic"}, "notes_on_the_results": {"notes": ["A magnetic order or a slight distortion makes its Cr atoms unlike, and this is the cheapest that was calculated.", "Relaxing moves the nearest atoms: 3 N by 0.05 Å outwards on average.", "A learned potential (PET-OMat) gave DFT its first guesses, and found no other low minimum by pushing the atoms around this vacancy. Also relaxed: another Cr, 0.23 eV higher (its largest move is Cr's 0.07 Å).", "The crystal lies above a mixture that has elemental Cr, so Cr's chemical potential in it may be above the element's, which would raise the energy by as much.", "The remaining notes are on the crystal's structure and ground state.", "Another structure of this formula, one built by analogy with a form of Mn₂N, in space group Pbcn, lies 11 meV per atom below the crystal.", "In its magnetic order, a distortion strains the crystal by up to 1.1% and shifts atoms by up to 0.08 Å, which is averaged out in the structure that is given."]}, "run_times": {"this_property": ["The learned potential PET-OMat, relaxations of a supercell with a vacancy (71 atoms, 2 defect positions): 44 s on 16 vCPUs (AMD EPYC).", "r²SCAN relaxation in a fixed cell, 3 runs (3×3×3 k-mesh, spin-polarised): from 2.7 min (71 atoms, 5 steps) to 3.9 min (71 atoms, 6 steps) on 16 vCPUs (AMD EPYC), summing to 9.3 min.", "r²SCAN single point, 4 runs (spin-polarised): from 5 s (18 atoms, 108 k-points) to 2.1 min (71 atoms, 3×3×3 k-mesh) on 16 vCPUs (AMD EPYC), summing to 4.1 min.", "r²SCAN single point (71 atoms, 192 k-points, spin-polarised): 4.9 min on 32 vCPUs (AMD EPYC).", "Together these used 6.4 vCPU-hours.", "Its runs, timed or not, include those on the perfect crystal, but not any shared ones behind its element's energy."]}}